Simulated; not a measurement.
{"formula": "GaTe", "space_group": "C2/m", "property": "the band gap in the modified Becke–Johnson potential, a semilocal stand-in for a hybrid", "method": {"name": "the mBJ potential, starting from the crystal as relaxed in r²SCAN+rVV10", "program": "VASP 6.6.1", "run_in": "mBJ", "in_general": "Tran and Blaha's potential (2009) is made for gaps. It is self-consistent on the ground state's structure and magnetic order, without spin–orbit coupling. In our tests against measured gaps, it erred by 0.2 eV without bias for 29 common s–p semiconductors, where r²SCAN was 0.55 too low. mBJ averaged 0.7 too low for wide-gap insulators, 0.4 for empty d shells and 1.3 for copper(I). Open d shells can be far off. VASP gives the potential and its levels, and our own scripts find the band edges.", "caveats": ["The authors of mBJ fitted its two parameters to the measured band gaps of 23 solids, and this crystal may have been among them."]}, "values": {"band_gap_in_mBJ_in_eV": 1.57, "excess_of_the_least_direct_gap_over_the_band_gap_in_mBJ_in_eV": 0.03}, "structure": {"cell": {"a": 17.595, "b": 4.084, "c": 10.542, "beta": 105.27}, "sites": [["Ga", "4i", 0.0629, 0, 0.0825], ["Ga", "4i", 0.2604, 0, 0.6987], ["Ga", "4i", 0.3623, 0, 0.5829], ["Te", "4i", 0.0409, 0, 0.3254], ["Te", "4i", 0.3395, 0, 0.3248], ["Te", "4i", 0.345, 0, 0.9481]], "relaxed_in": "r²SCAN+rVV10", "starting_structure": "a measured one from the Crystallography Open Database"}, "notes_on_the_results": {"notes": ["Band gap in mBJ, by VASP, on the structure that r²SCAN+rVV10 gave: 1.57 eV, indirect, from the zone-boundary point k = (1, 0, −0.5) to a point near k = (0.94, 0, −0.26). At their nearest, the two edges' k-points lie 0.14 Å⁻¹ apart. The least direct gap is 1.60 eV, at a point near k = (1, 0, −0.33). Here k is in the reciprocal axes of the conventional cell.", "The potential's strength c, which follows from the cell's mean of |∇ρ|/ρ, is 1.22. Becke and Johnson's own potential has c = 1.", "Band gap in r²SCAN+rVV10 itself, by our DFT code in the ground state: 1.31 eV, indirect, from the zone-boundary point k = (1, 0, −0.5) to a point near k = (0.95, 0, −0.29)."]}, "run_times": {"this_calculation": ["VASP, mBJ ground state and band-edge search (12 atoms, 36 k-points): 2.3 min on 16 vCPUs (Intel Xeon)."]}}